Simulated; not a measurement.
{"formula": "KCePo2", "space_group": "R-3m", "property": "electric field gradients and quadrupole couplings", "method": {"name": "r²SCAN+rVV10", "program": "dft", "known_error": "In our tests on 74 crystals, none a known magnet or with a U, 83 quadrupole couplings lay typically 10% from the measured ones, but small ones can be far off, and in four salts with nearly degenerate d orbitals Fe's Mössbauer splittings were mostly 1.6 to 3 times too large."}, "notes": ["The gradients are for atoms at rest. Vzz is the tensor's principal value of largest size. A coupling is the size of eQVzz/h, for the isotope's tabulated quadrupole moment Q (Stone, IAEA, INDC(NDS)-0833, 2021).", "Spin–orbit coupling is left out, which can move the gradients at and beside Ce and Po. In our tests it moved some heavy elements' by next to nothing, and Bi's in Bi₂Se₃ by over half.", "We haven't compared a gradient at Po with measurement, so the known error doesn't cover it.", "The gradients are those of the magnetic state, whose order, uneven filling of the orbitals or slight distortion can give a site a gradient or an asymmetry that the structure's symmetry forbids. Where it makes a site's atoms differ, the largest is given. An NQR line leaves out the hyperfine field of that order, which would split it.", "The remaining notes are on the crystal's structure and ground state.", "Nearly all the compounds of Po from which the hull is built are copies of like elements' compounds, so a missing competing phase is likelier than usual.", "r²SCAN leaves the 4f electron of trivalent Ce at the Fermi level, which can make an insulator a metal. A partly filled 4f shell has several states in r²SCAN, and a calculation can end in one that is up to 0.1 eV per atom above the lowest.", "r²SCAN+rVV10 can choose the wrong magnetic order, or give one to a crystal that really has none."], "caution": "The crystal's structure or ground state is in some doubt; see the notes after the results.", "structure": {"cell": {"a": 4.735, "c": 24.758}, "sites": [["K", "3a", 0, 0, 0], ["Ce", "3b", 0, 0, 0.5], ["Po", "6c", 0, 0, 0.2403]], "relaxed_in": "r²SCAN+rVV10", "starting_structure": "a guess, made by putting other elements into another crystal's structure, with its cell estimated from like compounds, by learned potentials and a fit to DFT's volumes"}, "values": {"sites": {"K": {"Vzz_1e21_V_per_m2": -0.57, "asymmetry": 0.0, "Vzz_axis": "along c", "isotope": "39K", "quadrupole_coupling_size_MHz": 0.835, "highest_NQR_line_MHz": 0.417}, "Ce": {"Vzz_1e21_V_per_m2": null}, "Po": {"Vzz_1e21_V_per_m2": 0.8, "asymmetry": 0.11}}}, "ground_state": {"method": "r²SCAN+rVV10", "program": "dft", "energy_above_hull_meV_per_atom": 0, "magnetic_order": "antiferromagnetic", "kind_of_order_is_decided_in_this_method": false}, "notes_on_the_results": {"notes": ["In 10²¹ V/m², Vzz comes out as +0.83 (asymmetry 0.07) at Ce. That isn't given as a value, since the f shell may be partly filled, and this calculation can't be relied on for which of its orbitals are filled.", "The remaining notes are on the crystal's structure and ground state.", "The magnetic order is undecided, since the states that were compared may fill their orbitals differently.", "Beside the open 4f shell of trivalent Ce, the gap in r²SCAN+rVV10 usually opens at the 4f levels, and one of this size was typically a third of HSE06's in our tests."]}, "run_times": {"this_property": ["r²SCAN+rVV10 single point with electric field gradients (8 atoms, 128 k-points, spin-polarised): 5.5 min on 16 vCPUs (Intel Xeon)."]}}